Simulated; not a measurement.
{"formula": "MgHg2S3", "space_group": "Cmc2_1", "property": "point defect", "of": {"defect": "S vacancy", "site": ["S", "8b", 0.1608, 0.3306, 0.8799]}, "method": {"name": "DD-RSH-CAM supercell at one k-point, with the atoms held where r²SCAN+rVV10 left them after a search in PBEsol, and corrected for its size", "program": "VASP 6.6.1, with our DFT code for the band gap and the permittivities, and pydefect 0.10.1 for the correction", "known_error": "Seven anion vacancies' levels were 0.2 eV from measured ones on average."}, "notes": ["Charges from +2 to −2 were calculated, in a supercell of 48 atoms whose images lie 9.8 Å apart. There, at one mean-value k-point, away from Γ, VASP relaxed 14 defect structures with PBEsol, and then, with r²SCAN+rVV10, the best at each charge that the defect held. A relaxation stops, often at its first step in the second functional, once it is predicted to gain under 4 meV more in the first or 8 meV in the second, and that gain is counted. One that runs out of steps may have up to 50 meV left. The size correction (after Kumagai and Oba) uses a static permittivity of 12.3 to 14.3 by axis. Of two sites it is on the one that is lowest at a charge of +2, by 0.39 eV in PBEsol. Its other charges were started only there, and on another site its levels may differ.", "The remaining notes are on the crystal's structure and ground state.", "Without spin–orbit coupling, a narrow gap in r²SCAN+rVV10 of a compound of Sb, Te, Hg or Tl can be too wide as well as too narrow."], "values": {"host_band_gap_eV": 2.21, "stable_charges": [2, 0], "transition_levels": [{"charges": "+2/0", "above_valence_band_eV": 1.48, "below_conduction_band_eV": 0.72}]}, "structure": {"cell": {"a": 12.297, "b": 7.113, "c": 6.719}, "sites": [["Mg", "4a", 0, 0.1656, 0], ["Hg", "8b", 0.1652, 0.3282, 0.4989], ["S", "4a", 0, 0.1514, 0.3625], ["S", "8b", 0.1608, 0.3306, 0.8799]], "relaxed_in": "r²SCAN+rVV10", "starting_structure": "a calculated one from the Alexandria database"}, "ground_state": {"method": "r²SCAN+rVV10", "program": "our DFT code", "energy_above_hull_meV_per_atom": 53, "magnetic_order": "none"}, "notes_on_the_results": {"notes": ["VASP then ran DD-RSH-CAM on five of the defect's structures and on the perfect cell, with the atoms held. Those are the states that were stable in r²SCAN or might become so, and the hybrid hasn't tested any other charge. The valence-band top is the perfect cell's highest level, moved by r²SCAN's step from its k-point to the true top, and the gap of 2.2 eV is DD-RSH-CAM's by our DFT code. These values leave out spin–orbit coupling, which narrows the ground state's gap by 0.03 eV. DD-RSH-CAM's share of exact exchange falls from 100% at short range to 16% at long range, which is the inverse of the crystal's electronic permittivity, and is half way between at 0.4 Å.", "As the Fermi level rises through the gap, the defect's charge goes from +2 to 0. (+2/0) lies 1.48 eV above the valence-band top and 0.72 eV below the conduction-band bottom. It takes more than one electron at once (negative U), and there the charge +1 lies 0.58 eV higher. No negative state was found to be stable in the gap (though the crossing (0/−1) lies only 0.44 eV inside the conduction band).", "Counting from the valence-band top, the study from r²SCAN+rVV10's energies, in HSE06's gap of 1.8 eV, has (+2/0) at 0.91 eV. That puts (+2/0) 0.84 eV below HSE06's conduction-band bottom.", "At a charge of +2, its nearest Mg (at first 2.44 Å away) moves about 0.6 Å outwards, and its 3 nearest Hg (at first 2.55 Å away) move about 0.6 Å outwards. At a charge of 0, its nearest Mg (at first 2.44 Å away) moves about 0.55 Å outwards, and its 3 nearest Hg (at first 2.55 Å away) move about 0.65 Å inwards."]}, "run_times": {"this_property": ["Our DFT code, r²SCAN DFPT permittivity and Born charges with their ground state (12 atoms, 96 k-points, 384-point k-mesh for the density and further k-points of its own for the field's response): 2.3 min on 16 vCPUs (AMD EPYC).", "Our DFT code, RPA@r²SCAN dielectric matrix at one q-point with its ground state (12 atoms, 4 k-points, 1,226 empty bands, 150 eV screening cutoff): 59 s on 16 vCPUs (Intel Xeon).", "Our DFT code, DD-RSH-CAM single point (12 atoms, 64 k-points): 3.8 min on 16 vCPUs (AMD EPYC).", "Our DFT code, r²SCAN single point, 2 runs (12 atoms): 12 s (36 k-points) and 14 s (128 k-points) on 4 vCPUs (AMD EPYC).", "Our DFT code, r²SCAN single point with band energies, 2 runs (12 atoms, 36 k-points): 11 s (bands at 4 k-points) and 29 s (bands at 57 k-points) on 4 vCPUs (AMD EPYC).", "Our DFT code, HSE06 single point (12 atoms, 64 k-points): 79 s on 16 vCPUs (AMD EPYC).", "Our DFT code, r²SCAN single point with band energies (12 atoms, 64 k-points, bands at 4 k-points): 18 s on 4 vCPUs (AMD EPYC).", "Our DFT code, r²SCAN DFPT Γ-point phonons, permittivity and Born charges with their ground state (12 atoms, 96 k-points, 288-point k-mesh for the density and further k-points of its own for the field's response): 2.7 min on 16 vCPUs (AMD EPYC).", "pydefect, finite-size charge corrections, 21 runs: 2 to 4 s each on 4 vCPUs (AMD EPYC), summing to 53 s.", "Its runs, timed or not, include those on the perfect crystal, and the semilocal search for the defect's structures."]}}